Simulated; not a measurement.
{"formula": "CsLi2(SH)3", "space_group": "P2_1/m", "property": "refractive index and optical absorption", "method": {"name": "r²SCAN by independent particles, moved to HSE06's gap, without excitons, local fields, phonons or spin–orbit coupling", "program": "dft", "known_error": "In our tests on 54 crystals with direct gaps over 1.2 eV, it missed the refractive index measured below the gap by 3% on average, while Abbe numbers were about a quarter too high, and absorption near the edge was often only half the measured."}, "notes": ["Coordinates of k are in the reciprocal axes of the conventional cell.", "The remaining notes are on the crystal's structure and ground state.", "The gap in r²SCAN is typically 20 to 30% too narrow, by our tests."], "values": {"refractive_index_at_long_wavelengths": 1.78, "electronic_permittivity": 3.16, "refractive_index_at_589_nm": 1.82, "refractive_index_at_589_nm_by_polarisation": {"along b": 1.79, "at 8° from c": 1.81, "nearly perpendicular to the bc plane": 1.85}, "birefringence_at_long_wavelengths": 0.06, "birefringence_at_589_nm": 0.066, "abbe_number": 29, "onset_of_direct_absorption_at_1_per_μm_eV": 4.96, "onset_above_band_gap_eV": 0.14, "onset_of_direct_absorption_at_10_per_μm_eV": 5.56, "direct_absorption_at_589_nm_per_μm": 0, "efficiency_of_an_ideal_solar_cell_0.5_μm_thick_by_direct_absorption_percent": 0.0}, "structure": {"cell": {"a": 7.433, "b": 6.193, "c": 7.841, "beta": 102.04}, "sites": [["Cs", "2e", 0.1601, 0.25, 0.2907], ["Li", "4f", 0.3563, -0.0006, 0.8187], ["H", "2e", 0.5897, 0.25, 0.5364], ["H", "2e", 0.7808, 0.25, 0.8855], ["H", "2e", 1.0001, 0.25, 0.6659], ["S", "2e", 0.1074, 0.25, 0.8277], ["S", "2e", 0.6124, 0.25, 0.9256], ["S", "2e", 0.7031, 0.25, 0.4237]], "relaxed_in": "r²SCAN", "starting_structure": "a guess, made by putting other elements into another crystal's structure, and relaxing or resizing it with learned potentials"}, "ground_state": {"method": "r²SCAN", "program": "dft", "energy_above_hull_meV_per_atom": 0, "magnetic_order": "none"}, "notes_on_the_results": {"notes": ["Every transition is moved up by 0.64 eV, which makes the least direct gap 4.84 eV, as in HSE06. That is also its band gap, to within 0.02 eV.", "The transition across r²SCAN's least direct gap, at a point near k = (0.22, 0, −0.14), is weak: its Kane energy 2|p|²/m is 0.16 eV, as a mean over polarisations. The first transition at that point whose mean Kane energy is 1 eV or more lies 0.75 eV higher.", "Some polarisation reaches 1 per μm at 4.89 eV, and at 5.25 eV all of them do, a spread of 0.37 eV. The first polarisation lies along b and the last at 23° from c, 90° apart.", "Up to 12 eV, the mean ε₂, smoothed by 0.1 eV, has peaks of 4.1 at 7.4 eV and 4.2 at 10.2 eV.", "The onsets share the error of HSE06's gap. In our tests on crystals other than halides to which it gave 4 to 6 eV, HSE06 missed 14 measured band gaps by 0.4 eV on average, nearly always too narrow, and 28 edges of absorption by as much, either way."]}, "run_times": {"this_property": ["HSE06 single point with band energies (18 atoms, 18 k-points, bands at 8 k-points): 17 s on 16 vCPUs (AMD EPYC).", "r²SCAN single point with independent-particle optics (18 atoms, 54 k-points, 105 bands, k·p interpolation between the k-points): 2.0 min on 4 vCPUs (Intel Xeon).", "r²SCAN single point with independent-particle optics (18 atoms, 54 k-points, 1 k-point for the optics, 37 empty bands): 15 s on 4 vCPUs (Intel Xeon).", "Together these used 13 vCPU-minutes."]}}